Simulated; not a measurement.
{"formula": "Pd9Te4", "space_group": "P2_1/c", "property": "plasma frequency and Fermi velocity", "method": {"name": "r²SCAN", "program": "The DFT code and BoltzTraP2 26.3.1", "known_error": "In our tests on 28 metals, its plasma frequencies missed the measured ones by 13% in the median and were mostly too high, most of all in the magnets Fe and FeSn, at 1.7 and 2.6 times the measured."}, "notes": ["BoltzTraP2 interpolated the bands from 3507 irreducible k-points. The sums over the Fermi surface are at 300 K, without spin–orbit coupling. The plasma frequency is Drude's, unscreened. All electrons are taken to have one mean free path λ, which isn't calculated. Correlations that make electrons heavier are left out."], "structure": {"cell": {"a": 7.517, "b": 14.083, "c": 8.956, "beta": 91.58}, "sites": [["Pd", "4e", -0.0042, 0.1325, 0.1923], ["Pd", "4e", 0.0854, 0.5639, 0.6064], ["Pd", "4e", 0.1524, 0.1708, 0.7015], ["Pd", "4e", 0.2269, 0.6929, 0.8241], ["Pd", "4e", 0.2897, 0.1778, 0.3948], ["Pd", "4e", 0.3348, 0.642, 0.1386], ["Pd", "4e", 0.3916, 0.0474, 0.1427], ["Pd", "4e", 0.4567, 0.0619, 0.6118], ["Pd", "4e", 0.4916, 0.6507, 0.6093], ["Te", "4e", 0.0417, 0.7487, 0.067], ["Te", "4e", 0.2062, 0.5053, 0.8882], ["Te", "4e", 0.253, 0.0041, 0.8537], ["Te", "4e", 0.4498, 0.2376, 0.142]], "relaxed_in": "r²SCAN", "starting_structure": "a measured one from the Crystallography Open Database"}, "values": {"plasma_frequency_eV": 1.56, "rms_fermi_velocity_1e5_m_per_s": 2.16, "resistivity_times_mean_free_path_1e-16_ohm_m2": 48.0, "lowest_plasma_frequency_eV": 1.39, "highest_plasma_frequency_eV": 1.78, "resistivity_times_mean_free_path_along_best_axis_1e-16_ohm_m2": 39.6, "resistivity_times_mean_free_path_along_worst_axis_1e-16_ohm_m2": 57.0}, "ground_state": {"method": "r²SCAN", "program": "dft", "energy_above_hull_meV_per_atom": 7, "magnetic_order": "none"}, "notes_on_the_results": {"notes": ["The plasma frequency is 1.78 eV at 6° from [101], 1.48 along b and 1.39 at 16° from [10−1], with a root mean square of 1.56. On their own k-mesh, these sums have 0.36 states per eV and atom at the Fermi level.", "The resistivity times λ is 39.6 × 10⁻¹⁶ Ω m² at 7° from [101], 50.6 along b and 57.0 at 17° from [10−1], with a harmonic mean of 48.0."]}, "run_times": {"this_property": ["r²SCAN single point with band energies, 35 runs (52 atoms, 48 k-points): from 1.9 min (bands at 32 k-points) to 7.5 min (bands at 250 k-points) on 16 vCPUs (AMD EPYC), summing to 2.9 h.", "BoltzTraP2, band interpolation and Boltzmann transport, 5 runs (52 atoms, 15 bands): from 4 s (32 irreducible k-points) to 14 s (1,332 irreducible k-points) on 4 vCPUs (AMD EPYC), summing to 30 s.", "BoltzTraP2, band interpolation and Boltzmann transport (52 atoms, 15 bands, 3,507 irreducible k-points): 44 s on 32 vCPUs (AMD EPYC).", "Together these used 47 vCPU-hours."]}}